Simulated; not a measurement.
{"formula": "IrAu2Sn4", "space_group": "C2/m", "property": "optical response and colour of a metal", "method": {"name": "r²SCAN", "program": "dft", "known_error": "In our tests on 21 metals, its reflectance near 633 nm missed the measured one by 4 percentage points in the median, but by 19 to 28 in copper, TiN and AuAl₂, and in an earlier test by 38 in VN."}, "notes": ["The spectrum is that of independent particles, without local fields or spin–orbit coupling. The free electrons' damping isn't calculated, but taken as 0.1 eV. The transitions between bands are smeared by 0.1 eV, and their lifetimes, which would smooth peaks and dips, are left out.", "A reflectance is a flat surface's at normal incidence, and the colour is that of its mirror reflection in daylight. They and ε are means over polarisations. The film is free-standing and has that mean ε, and the sunlight is AM1.5G. The sphere is far smaller than the wavelength, and a value for a range is a mean over photon energy.", "r²SCAN puts the filled d bands of Au too high, so any transitions from them begin too low, in a true metal by some tenths of an eV.", "The lowest plasmon is taken as the first energy at which ε₁ rises through zero with an ε₂ under 2, or under 5 if that zero is sharp. The strongest peak of energy loss can lie far higher. Over 8 eV ε₁ often grazes zero, so the plasmon can be many eV wide, and another zero could have counted. Its energy hasn't been tested against measurement."], "structure": {"cell": {"a": 13.004, "b": 4.148, "c": 6.806, "beta": 119.98}, "sites": [["Ir", "2a", 0, 0, 0], ["Au", "4i", 0.2587, 0, 0.2716], ["Sn", "4i", 0.1019, 0, 0.4539], ["Sn", "4i", 0.3813, 0, 0.0383]], "relaxed_in": "r²SCAN", "starting_structure": "a calculated one from the Alexandria database"}, "values": {"unscreened_plasma_energy_of_free_electrons_eV": 5.07, "least_unscreened_plasma_energy_over_polarisations_eV": 3.93, "polarisation_of_plasmon_and_onset": "in the direction in which the crystal conducts best", "lowest_plasmon_eV": 14.03, "interband_onset_eV": null, "reflectance_percent": {"450 nm": 60, "550 nm": 59, "633 nm": 60, "650 nm": 61}, "permittivity_at_633_nm": {"ε1": -3.5, "ε2": 22}, "interband_ε2": {"0.5 eV": 71, "0.75 eV": 58, "1 eV": 34, "1.25 eV": 29, "1.5 eV": 27, "2 eV": 22, "3 eV": 16, "5 eV": 5.7}, "plasmonic_quality_−ε1/ε2_at_633_nm": 0.16, "colour_CIELAB": {"L*": 81, "a*": 0, "b*": 0, "C*": 1}, "sunlight_absorbed_by_an_opaque_piece_percent": 36, "daylight_through_a_10_nm_film_percent": 20, "width_of_hyperbolic_range_eV": 0.0, "absorption_of_a_small_sphere_in_water_um2_per_um3": {"400 to 700 nm": 13, "700 to 1350 nm": 4.3}, "mean_interband_ε2_from_800_to_2500_nm": 42}, "ground_state": {"method": "r²SCAN", "program": "dft", "energy_above_hull_meV_per_atom": 31, "magnetic_order": "none"}, "notes_on_the_results": {"notes": ["The free electrons' plasma energy is 5.07 eV (6.3 along b, 4.7 at 18° from c and 3.9 at 48° from a). The plasmon is given for light polarised in the direction in which the crystal conducts best. With the transitions between bands, the lowest plasmon lies at 14.03 eV, where that polarisation's ε₁ rises through zero and ε₂, with the free electrons' part, is 1.1.", "For light polarised in the direction in which the crystal conducts best, the ε₂ of the transitions between bands is already over 1 at 0.3 eV, the lowest energy that is looked at, so no onset is given. A clear window, in which it stays under 1 just above the plasmon, is looked for only where the plasmon lies under 5 eV.", "At 633 nm, by axis, ε is −10 + 19i along b, −4.4 + 24i at 8° from c and 4.4 + 25i nearly perpendicular to the bc plane. Depending on the polarisation, the reflectance runs from 55 to 65%, a contrast of 11 points by the unrounded values.", "The absorption of a small sphere of it in water has no strong, clear peak between 0.5 and 5 eV, but rises to 93 μm² per μm³ by 5 eV. The sphere's plasmon needs ε₁ near −3.5 and a small ε₂.", "From 0.98 eV to 2.52 eV, ε₁ is negative for one polarisation and positive for another. But to count as hyperbolic it has to be larger in size than ε₂ in both, and no such range is 0.05 eV wide. Within that stretch it comes nearest at 1.36 eV, where ε is −16 + 27i along b and 9.7 + 26i at 49° from a."]}, "run_times": {"this_property": ["r²SCAN single point with independent-particle optics (7 atoms, 384 k-points, 109 bands, k·p interpolation between the k-points): 3.5 min on 4 vCPUs (Intel Xeon)."]}}